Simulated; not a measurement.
{"series": "XPS lines: A vacancy of O, in a stack of amorphous Al₂O₃ between W(110) electrodes with 6.2 more O per nm², by its depth", "what_changes": "its depth. The atom with the hole differs too, as each member says", "about": "These values are gathered from the members' own records, and the series may have further members that aren't given here. A pair of members is compared in the methods that have both. The methods disagree on it if two put it in opposite orders, each by more than any stated margin, and it's otherwise too close to tell if one is within that margin. Signs are counted likewise. A percentage is null where the mean size is within the margin. Agreement between methods doesn't show that they're right.", "quantities": [{"quantity": "the change that the defect makes in an atom's Al 2p binding energy, in eV", "methods_and_checks": ["XPS binding energies by ΔSCF in VASP 6.6.1, with plane waves to 420 eV and PAW potentials, in the meta-GGA r²SCAN, the meta-GGA LAK and the GGA PBEsol, each self-consistent. A binding energy is the total energy with one core electron taken from one atom, less the ground state's, with the atoms held. The valence electrons relax about the hole. The hole is spherical and has no spin, and the other core electrons are frozen, so there are no multiplets, spin–orbit splittings, satellites or widths. The structures were relaxed beforehand in our DFT code's r²SCAN. The runs have the one k-point (¼, ¼, 0), 0.2 eV of Gaussian smearing and no spin. The electron goes to the Fermi level, so the cell stays neutral. The hole's periodic images are removed by this study's own model of a Gaussian charge between grounded plates, with the oxide's calculated optical permittivity. The metal's electrons screen the hole, partly on its own atom, whose gain is counted in the bands within about 1 eV of the Fermi level. Holes are made only in the metal and within about 5.5 Å of it, since in so small a cell a further one and its images can pull the oxide's conduction band down to the Fermi level. The defect has the lowest form that a search found near its site, from starts that were built by rule or proposed by learned potentials. It's named as it was built, and its bonds show what it became. Only a few of the added and near atoms have a hole. Most near ones were picked for a bond to an added atom or for the largest change of their potential in our DFT code, so they aren't typical. The Fermi level sets its charge. Its own images are removed by that model too, with the static permittivity and a charge that is fitted to the far atoms' levels. Each binding energy is calculated as a difference from the same line in a gas, and put on an absolute scale by the measured Al 2p at 79.33 eV in Al(C₅H₇O₂)₃ (as given in Schaaf, Lawrence Berkeley Laboratory preprint LBL-4176, 1975, on an old scale that is probably about 0.2 eV low). A shift uses no measured value. Against measurements, this study's HSE06 values (r²SCAN's at metals) were off on average by 0.32 eV (28.4%) in 55 shifts of atoms at interfaces or defects (with the right sign in 50 of the 51 of 0.3 eV or more), 0.33 eV (12.1%) in 16 shifts between layers (with the right sign in 16 of the 16 of 0.3 eV or more) and 0.42 eV (42% of a typical shift of 1 eV) in 38 lines counted from another element's or from a metal's Fermi level. Our marks are 25% with nine right signs in ten for each of the first two groups, and 0.5 eV for the third. By those, the first misses. Without GeO₂'s values, whose miss led us to change Ge's PAW file, the first group was 0.29 eV (26.6%) off, and the first misses. 49 more measured values have no calculated one. A measured peak's assignment to a bonding is itself often inferred, and some were measured on another shell, as Ga's and Ge's 3d. As a test of the frozen core, HSE06's shifts between gas molecules were set against all-electron ΔSCF in PySCF: Al 2p was, on average over 2 shifts, 0.15 eV (12%) off. Each value is one atom's, in one small model, and atoms of one bonding differ by a few tenths of an eV in a glass. The core is frozen but for the hole."], "members": [{"member": "a vacancy of O (built at O157), 3.8 Å into the amorphous Al₂O₃ from the electrode's outer plane at interface 1: Al196, 2.3 Å from the defect's centre, with bonds to five O", "note": "With the defect, 8 bonds beyond the defect's own atoms have formed or broken, so the changes include a rearrangement of the stack. In r²SCAN, LAK and PBEsol the hole on Al196 with the defect takes much of an electron from the metal, so its line is a well-screened state's, up to about 1 eV under the poorly screened one.", "r²SCAN": 0.46, "LAK": 0.45, "PBEsol": 0.32}, {"member": "a vacancy of O (built at O259), 1.4 Å outside the electrode's outer plane at interface 2: Al213, 2.0 Å from the defect's centre, with bonds to four O and one W", "r²SCAN": -0.63, "LAK": -0.69, "PBEsol": -0.54}], "agreement": {"margin": 0.1, "all methods": {"on_each_member's_sign": {"agree": 2, "disagree": 0}, "on_each_pair's_order": {"agree": 1, "disagree": 0}}, "LAK against r²SCAN": {"on_each_member's_sign": {"agree": 2, "disagree": 0}, "on_each_pair's_order": {"agree": 1, "disagree": 0}, "mean_difference": -0.035, "mean_absolute_difference_as_percent_of_the_mean_size": 6.4, "mean_absolute_difference_in_changes_between_members_as_percent_of_their_mean_size": 4.6}, "PBEsol against r²SCAN": {"on_each_member's_sign": {"agree": 2, "disagree": 0}, "on_each_pair's_order": {"agree": 1, "disagree": 0}, "mean_difference": -0.025, "mean_absolute_difference_as_percent_of_the_mean_size": 21.1, "mean_absolute_difference_in_changes_between_members_as_percent_of_their_mean_size": 21.1}}}, {"quantity": "the change that the defect makes in an atom's O 1s binding energy, in eV", "methods_and_checks": ["XPS binding energies by ΔSCF in VASP 6.6.1, with plane waves to 420 eV and PAW potentials, in the meta-GGA r²SCAN, the meta-GGA LAK and the GGA PBEsol, each self-consistent. A binding energy is the total energy with one core electron taken from one atom, less the ground state's, with the atoms held. The valence electrons relax about the hole. The hole is spherical and has no spin, and the other core electrons are frozen, so there are no multiplets, spin–orbit splittings, satellites or widths. The structures were relaxed beforehand in our DFT code's r²SCAN. The runs have the one k-point (¼, ¼, 0), 0.2 eV of Gaussian smearing and no spin. The electron goes to the Fermi level, so the cell stays neutral. The hole's periodic images are removed by this study's own model of a Gaussian charge between grounded plates, with the oxide's calculated optical permittivity. The metal's electrons screen the hole, partly on its own atom, whose gain is counted in the bands within about 1 eV of the Fermi level. Holes are made only in the metal and within about 5.5 Å of it, since in so small a cell a further one and its images can pull the oxide's conduction band down to the Fermi level. The defect has the lowest form that a search found near its site, from starts that were built by rule or proposed by learned potentials. It's named as it was built, and its bonds show what it became. Only a few of the added and near atoms have a hole. Most near ones were picked for a bond to an added atom or for the largest change of their potential in our DFT code, so they aren't typical. The Fermi level sets its charge. Its own images are removed by that model too, with the static permittivity and a charge that is fitted to the far atoms' levels. Each binding energy is calculated as a difference from the same line in a gas, and put on an absolute scale by the measured O 1s at 539.9 eV in H₂O (as given in Huang, J. Chem. Theory Comput., 20, 7990, 2024). A shift uses no measured value. Against measurements, this study's HSE06 values (r²SCAN's at metals) were off on average by 0.32 eV (28.4%) in 55 shifts of atoms at interfaces or defects (with the right sign in 50 of the 51 of 0.3 eV or more), 0.33 eV (12.1%) in 16 shifts between layers (with the right sign in 16 of the 16 of 0.3 eV or more) and 0.42 eV (42% of a typical shift of 1 eV) in 38 lines counted from another element's or from a metal's Fermi level. Our marks are 25% with nine right signs in ten for each of the first two groups, and 0.5 eV for the third. By those, the first misses. Without GeO₂'s values, whose miss led us to change Ge's PAW file, the first group was 0.29 eV (26.6%) off, and the first misses. 49 more measured values have no calculated one. A measured peak's assignment to a bonding is itself often inferred, and some were measured on another shell, as Ga's and Ge's 3d. Of the shifts in the first two groups, O's 12 were 0.50 eV (32.1%) off. As a test of the frozen core, HSE06's shifts between gas molecules were set against all-electron ΔSCF in PySCF: O 1s was, on average over 15 shifts, 0.02 eV (1%) off. Each value is one atom's, in one small model, and atoms of one bonding differ by a few tenths of an eV in a glass. The core is frozen but for the hole."], "members": [{"member": "a vacancy of O (built at O157), 3.8 Å into the amorphous Al₂O₃ from the electrode's outer plane at interface 1: O160, 2.6 Å from the defect's centre, with bonds to three Al", "note": "With the defect, 8 bonds beyond the defect's own atoms have formed or broken, so the changes include a rearrangement of the stack. ", "r²SCAN": 1.05}, {"member": "a vacancy of O (built at O157), 3.8 Å into the amorphous Al₂O₃ from the electrode's outer plane at interface 1: O191, 4.0 Å from the defect's centre, with bonds to four Al", "note": "With the defect, 8 bonds beyond the defect's own atoms have formed or broken, so the changes include a rearrangement of the stack. ", "r²SCAN": 0.87, "LAK": 0.86}, {"member": "a vacancy of O (built at O259), 1.4 Å outside the electrode's outer plane at interface 2: O155, 2.5 Å from the defect's centre, with bonds to three Al", "r²SCAN": -0.21, "LAK": -0.21, "PBEsol": -0.21}, {"member": "a vacancy of O (built at O259), 1.4 Å outside the electrode's outer plane at interface 2: O232, 3.3 Å from the defect's centre, with bonds to three W and one Al", "r²SCAN": 0.08, "LAK": 0.08, "PBEsol": 0.07}], "agreement": {"margin": 0.1, "all methods": {"on_each_member's_sign": {"agree": 2, "disagree": 0, "too_close_to_tell": 1}, "on_each_pair's_order": {"agree": 3, "disagree": 0}}, "LAK against r²SCAN": {"on_each_member's_sign": {"agree": 2, "disagree": 0, "too_close_to_tell": 1}, "on_each_pair's_order": {"agree": 3, "disagree": 0}, "mean_difference": -0.00333, "mean_absolute_difference_as_percent_of_the_mean_size": 0.9, "mean_absolute_difference_in_changes_between_members_as_percent_of_their_mean_size": 0.9}, "PBEsol against r²SCAN": {"on_each_member's_sign": {"agree": 1, "disagree": 0, "too_close_to_tell": 1}, "on_each_pair's_order": {"agree": 1, "disagree": 0}, "mean_difference": -0.005, "mean_absolute_difference_as_percent_of_the_mean_size": 3.4, "mean_absolute_difference_in_changes_between_members_as_percent_of_their_mean_size": 3.4}}}]}